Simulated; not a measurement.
{"material": "amorphous GeO₂", "defect": "P in place of Ge", "method": "These results are calculated by density functional theory, in the hybrid HSE06 unless a key names another functional. The film is modelled by 6 periodic cells, with no surface, which were chosen from 11 for a low energy and a wide gap. First the learned potential PET-MAD-S 1.6 quenched them from the melt at about 60 K/ps, with springs to keep hot anions from pairing. r²SCAN then aged each by keeping whichever of over 100 local disturbances lowered it, and r²SCAN+rVV10 relaxed it to zero stress. Plain r²SCAN then relaxed its atoms once more. Each site is a random Ge atom of a cell. The film only relaxes about the defect, and isn't melted or annealed with it, so an impurity that was there during growth may be bonded otherwise. Our plane-wave PAW DFT code relaxed each charge at fixed volume and spin, first in r²SCAN (500 eV) from distorted starts and from the neighbouring charges' structures, and then in HSE06 (450 eV) from the best of those, at the k-point (¼, ¼, ¼), with Γ too for the band edges. Spin–orbit coupling and zero-point motion are left out. Charged cells have Kumagai and Oba's correction, and vertical levels that of Gake et al., both in our own code, with the film's dielectric constants from perturbation theory in r²SCAN, at Γ in one to three of its cells.", "known_error": "In our tests, mostly on vacancies, H and main-group guests in oxides and nitrides, a site's thermodynamic level in HSE06 moved by 0.05 eV in VASP at the same structures (root mean square), by 0.2 in a cell four times as large, and by 0.2 with 60% more starts, which moved a mean of six sites by 0.1. Most hardly moved, and a few by 1 eV or more. Those starts moved HSE06's vertical levels by 0.4 eV, and formation energies in both HSE06 and r²SCAN by 0.2, apart from two sites in Si₃N₄. Where we compared them, HSE06's gaps of such cells lay from about 1.5 eV under measured ones (SiO₂ and AlN) to about 1 over (Nb₂O₅), so whether a level near an edge is in a real film's gap isn't settled.", "check_against_measurements": "In HSE06, eleven vertical levels in amorphous oxides were 0.9 eV from measured absorption, photoemission and detrapping energies (root mean square), which misses our bar of 0.6, though an absorption also has the attraction that these leave out. The error in a change was 1.2 eV, against 2.1 for predicting none. HSE06's thermodynamic levels in two silicate glasses failed against redox potentials in melts: under 80% of pairs were in order, and changes were worse than predicting none. A melt compensates each charge and these cells don't, and the errors follow the defect's charge, by about 1 eV for each unit.", "warnings": [], "definitions": "A level is the Fermi level at which two relaxed charges are equal in energy, whatever barrier lies between them. A vertical level keeps the atoms of its first charge, and has no attraction between electron and hole. Each method's edges are its own highest filled and lowest empty levels of the same cell with nothing added. They can be tail states, and they and the film's own traps can lie on the miscoordinated atoms that a fast quench leaves. U is the level at which a charge gains an electron less that at which it loses one. It is given only at sites where every carrier is on or beside the defect, and the spin on the P changes in both steps with no bond between anions made or broken, so its mean needn't be the difference of the mean levels. A carrier counts as spread if under about half of it lies in a sphere of 15 atoms' volume. So small a cell can't hold a shallow, hydrogen-like state. A state with no unpaired electron is spin-restricted. Each method has its own state of each charge, which is the lowest that it found, except that one with a spread carrier has to be 0.7 eV lower to count, and one with a carrier trapped elsewhere 0.5 eV. Charges that weren't tried can be lower, as the film itself can trap further carriers. A bond is any contact within 0.45 Å of the covalent radii's sum that no third atom bridges at over 80°. Formation energies have the Fermi level at the method's own valence edge, and exchange atoms with black P and Ge. They leave out what the glass itself gained, where undoing the defect shows a gain. If the P held all the change, its formal valence would be the charge plus 4.", "charges_tried": ["+1", "0", "−1"], "sites": 6, "levels": [{"charges": "+1/0", "above_valence_edge_in_hse06_ev": {"mean": 4.67, "standard_deviation": 0.39, "sites": 6}, "below_conduction_edge_in_hse06_ev": {"mean": 0.55, "standard_deviation": 0.35, "sites": 6}, "above_valence_edge_by_site_in_hse06_ev": [4.89, 4.99, 5.11, 4.1, 4.5, 4.46], "above_valence_edge_where_all_carriers_are_on_or_beside_the_defect_in_hse06_ev": {"mean": 4.28, "standard_deviation": 0.25, "sites": 2}, "above_valence_edge_in_r2scan_ev": {"mean": 3.68, "standard_deviation": 0.35, "sites": 6}, "notes_on_hse06": ["At 4 of the 6 sites a carrier lies mainly on the film's atoms beyond the defect's first neighbours at charge 0, in a trap that the film has anyway or that the defect made.", "At 2 of the 6 sites the spin changes on the atoms beside the P, and hardly on the P itself."]}, {"charges": "0/−1", "above_valence_edge_in_hse06_ev": {"mean": 4.19, "standard_deviation": 0.45, "sites": 6}, "below_conduction_edge_in_hse06_ev": {"mean": 1.04, "standard_deviation": 0.35, "sites": 6}, "above_valence_edge_by_site_in_hse06_ev": [4.76, 4.75, 3.98, 3.79, 3.82, 4.02], "above_valence_edge_in_r2scan_ev": {"mean": 3.27, "standard_deviation": 0.42, "sites": 6}, "notes_on_hse06": ["At 3 of the 6 sites a carrier lies mainly on the film's atoms beyond the defect's first neighbours at charge 0 and −1, in a trap that the film has anyway or that the defect made.", "At 2 of the 6 sites a carrier lies mainly on the film's atoms beyond the defect's first neighbours at charge −1, in a trap that the film has anyway or that the defect made.", "At 1 of the 6 sites a carrier lies mainly on the film's atoms beyond the defect's first neighbours at charge 0, in a trap that the film has anyway or that the defect made."]}, {"charges": "+1/−1", "above_valence_edge_in_hse06_ev": {"mean": 4.43, "standard_deviation": 0.38, "sites": 6}, "below_conduction_edge_in_hse06_ev": {"mean": 0.79, "standard_deviation": 0.3, "sites": 6}, "above_valence_edge_by_site_in_hse06_ev": [4.82, 4.87, 4.55, 3.95, 4.16, 4.24], "above_valence_edge_where_all_carriers_are_on_or_beside_the_defect_in_hse06_ev": {"mean": 4.55, "sites": 1}, "above_valence_edge_in_r2scan_ev": {"mean": 3.47, "standard_deviation": 0.35, "sites": 6}, "notes_on_hse06": ["At 5 of the 6 sites a carrier lies mainly on the film's atoms beyond the defect's first neighbours at charge −1, in a trap that the film has anyway or that the defect made."]}], "vertical_levels": [{"from_charge": "0", "to_charge": "+1", "above_valence_edge_in_hse06_ev": {"mean": 1.52, "standard_deviation": 0.34, "sites": 2}, "below_conduction_edge_in_hse06_ev": {"mean": 3.63, "standard_deviation": 0.32, "sites": 2}, "above_valence_edge_by_site_in_hse06_ev": [null, null, null, 1.28, null, 1.76], "notes_on_hse06": ["At 4 of the 6 sites there is no value, as a carrier lay away from the defect, the orbital nearest the gap wasn't the defect's, the changed state wasn't found on it, or a calculation failed. The mean leaves such sites out."]}, {"from_charge": "0", "to_charge": "−1", "above_valence_edge_in_hse06_ev": {"mean": 5.46, "standard_deviation": 0.3, "sites": 2}, "below_conduction_edge_in_hse06_ev": {"mean": -0.31, "standard_deviation": 0.28, "sites": 2}, "above_valence_edge_by_site_in_hse06_ev": [null, null, null, 5.25, null, 5.67], "notes_on_hse06": ["At 4 of the 6 sites there is no value, as a carrier lay away from the defect, the orbital nearest the gap wasn't the defect's, the changed state wasn't found on it, or a calculation failed. The mean leaves such sites out.", "At 2 of the 6 sites it lies within the conduction band."]}, {"from_charge": "−1", "to_charge": "0", "above_valence_edge_in_hse06_ev": {"mean": 2.19, "sites": 1}, "below_conduction_edge_in_hse06_ev": {"mean": 2.96, "sites": 1}, "above_valence_edge_by_site_in_hse06_ev": [null, null, 2.19, null, null, null], "notes_on_hse06": ["At 5 of the 6 sites there is no value, as a carrier lay away from the defect, the orbital nearest the gap wasn't the defect's, the changed state wasn't found on it, or a calculation failed. The mean leaves such sites out."]}], "states_in_hse06": [{"charge": "+1", "sites_where_it_is_the_lowest_of_the_charges_tried_somewhere_in_the_gap": 6, "sites_by_unpaired_electrons": {"0": 6}, "bonds_of_the_added_P": {"O": {"mean_number": 4.0, "mean_length_angstrom": 1.53}}, "formation_energy_in_r2scan_ev": {"mean": -4.08, "standard_deviation": 0.1, "sites": 6}}, {"charge": "0", "sites_by_where_its_carriers_lie": {"some trapped elsewhere in the film": 4, "on or beside the defect": 2}, "sites_where_it_is_the_lowest_of_the_charges_tried_somewhere_in_the_gap": 0, "sites_by_unpaired_electrons": {"1": 6}, "sites_by_element_with_most_spin": {"Ge": 6}, "the_guests_spin_and_bonds_are_of": "the 2 of these sites with no carrier elsewhere", "spin_on_the_added_P_where_the_state_has_unpaired_electrons": {"mean": 0.01, "standard_deviation": 0.0, "sites": 2}, "bonds_of_the_added_P": {"O": {"mean_number": 4.0, "mean_length_angstrom": 1.54}}, "formation_energy_in_r2scan_ev": {"mean": -0.4, "standard_deviation": 0.33, "sites": 6}}, {"charge": "−1", "sites_by_where_its_carriers_lie": {"some trapped elsewhere in the film": 5, "on or beside the defect": 1}, "sites_where_it_is_the_lowest_of_the_charges_tried_somewhere_in_the_gap": 6, "sites_by_unpaired_electrons": {"0": 6}, "the_guests_spin_and_bonds_are_of": "the 1 of these sites with no carrier elsewhere", "bonds_of_the_added_P": {"O": {"mean_number": 4.0, "mean_length_angstrom": 1.54}}, "formation_energy_in_r2scan_ev": {"mean": 2.87, "standard_deviation": 0.67, "sites": 6}}], "film": {"cells": 6, "atoms_in_a_cell": {"Ge": 36, "O": 72}, "atoms_of_all_its_cells_by_number_of_bonds_in_r2scan": {"Ge": {"4": 215, "5": 1}, "O": {"2": 431, "3": 1}}, "density_in_r2scan_rvv10_g_per_cm3": 3.62, "static_dielectric_constant_in_r2scan": 5.36, "electronic_dielectric_constant_in_r2scan": 2.6, "gap_in_hse06_ev": 5.22, "gap_in_r2scan_ev": 3.94, "cells_found_to_trap_one_hole_stably_with_nothing_added_in_hse06": "6 of 6", "level_of_that_hole_above_valence_edge_in_hse06_ev": {"mean": 0.5, "standard_deviation": 0.11, "sites": 6}, "cells_found_to_trap_one_electron_stably_with_nothing_added_in_hse06": "1 of 6"}, "run_times": ["a batch of r²SCAN relaxations in our DFT code, 89 runs (108 atoms): 17 to 1,685 s each on 16 vCPUs (AMD EPYC).", "a batch of r²SCAN single points in our DFT code, 6 runs (108 atoms): 11 to 20 s each on 16 vCPUs (AMD EPYC).", "a batch of HSE06 relaxations in our DFT code, 30 runs (108 atoms): 112 to 1,592 s each on 16 vCPUs (AMD EPYC).", "a batch of HSE06 single points in our DFT code, 9 runs (108 atoms): 38 to 324 s each on 16 vCPUs (AMD EPYC)."]}